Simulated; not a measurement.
{"formula": "MgIn12Sn6", "space_group": "R-3", "property": "plasma frequency and Fermi velocity", "method": {"name": "r²SCAN", "program": "The DFT code and BoltzTraP2 26.3.1", "known_error": "In our tests on 28 metals, its plasma frequencies missed the measured ones by 13% in the median and were mostly too high, most of all in the magnets Fe and FeSn, at 1.7 and 2.6 times the measured."}, "notes": ["BoltzTraP2 interpolated the bands from 13159 irreducible k-points. The sums over the Fermi surface are at 300 K, without spin–orbit coupling. The plasma frequency is Drude's, unscreened. All electrons are taken to have one mean free path λ, which isn't calculated. Correlations that make electrons heavier are left out.", "The remaining notes are on the crystal's structure and ground state.", "r²SCAN puts grey tin, the reference for Sn, about 0.1 eV per atom too far below white tin, the metal (against the real difference in Mehl et al., arXiv:2010.07168). So a metal's formation energy can be about 0.1 eV too high for each Sn atom, as our fit to measured intermetallics also finds, with a wide scatter. That changes its energy above the hull only where elemental Sn is a competing phase."], "caution": "The crystal's structure or ground state is in some doubt; see the notes after the results.", "structure": {"cell": {"a": 14.716, "c": 8.31}, "sites": [["Mg", "3a", 0, 0, 0], ["In", "18f", 0.0413, 0.2417, 0.0273], ["In", "18f", 0.038, 0.4433, 0.1105], ["Sn", "18f", 0.0706, 0.1437, 0.7031]], "relaxed_in": "r²SCAN", "starting_structure": "a calculated one from the Alexandria database"}, "values": {"plasma_frequency_eV": 4.7, "rms_fermi_velocity_1e5_m_per_s": 7.02, "resistivity_times_mean_free_path_1e-16_ohm_m2": 17.1, "lowest_plasma_frequency_eV": 4.58, "highest_plasma_frequency_eV": 4.92, "resistivity_times_mean_free_path_along_best_axis_1e-16_ohm_m2": 16.4, "resistivity_times_mean_free_path_along_worst_axis_1e-16_ohm_m2": 17.4}, "ground_state": {"method": "r²SCAN", "program": "dft", "energy_above_hull_meV_per_atom": 91, "magnetic_order": "none"}, "notes_on_the_results": {"notes": ["The plasma frequency is 4.58 eV in the ab plane and 4.92 along c, with a root mean square of 4.70. On their own k-mesh, these sums have 0.47 states per eV and atom at the Fermi level.", "The resistivity times λ is 17.4 × 10⁻¹⁶ Ω m² in the ab plane and 16.4 along c, with a harmonic mean of 17.1.", "The remaining notes are on the crystal's structure and ground state.", "The crystal's relaxation moved far from the starting structure."]}, "run_times": {"this_property": ["r²SCAN single point with band energies, 26 runs (19 atoms, 112 k-points): from 21 s (bands at 32 k-points) to 5.4 min (bands at 1,316 k-points) on 16 vCPUs, summing to 81 min.", "BoltzTraP2, band interpolation and Boltzmann transport, 5 runs (19 atoms): from 7 s (8 bands, 32 irreducible k-points) to 20 s (11 bands, 1,483 irreducible k-points) on 4 vCPUs (AMD EPYC), summing to 57 s.", "BoltzTraP2, band interpolation and Boltzmann transport, 2 runs (19 atoms, 11 bands): 69 s (4,599 irreducible k-points) and 7.5 min (13,159 irreducible k-points) on 32 vCPUs (AMD EPYC).", "Together these used 26 vCPU-hours."]}}